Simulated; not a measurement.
{"formula": "Bi2Se3", "space_group": "R-3m", "property": "a dopant's or impurity's charge states, levels and formation energy", "of": {"defect": "Sn on Bi's site"}, "series": ["Guests on Bi's site in Bi2Se3 (R-3m)", "Sn on Bi's site in different crystals"], "results": {"r²SCAN+rVV10": {"method": {"name": "r²SCAN+rVV10 supercell at one k-point, searched from several starting structures in PBEsol, corrected for its size, and set against HSE06's band edges, with the energies of the states that are stable or nearly so from a larger supercell of 95 atoms at four k-points", "program": "VASP 6.6.1 for the supercells and the alignment of the band edges, and our DFT code for the host's permittivities, gap in HSE06 and competing phases, with our own scripts for the search, the relaxations and the size correction", "known_error": "As it's run here, 23 levels of single acceptors were 0.20 eV from measured ones on average, or 48% of their mean depth, and mostly too deep. It gave no value for 1 more, which may be the harder ones. For impurities of all sorts it missed our pass mark in Ge, since it lacked over a fifth of the levels and it often mistook the change from one guest to another: 29 levels were 24% of the gap off on average, and mostly too high. The tests of the method as it's run here weren't blind: the calculation, and our rules for which values count, were refined after results on those cases had been seen, though nothing was fitted to them. With earlier builds and no larger supercell, a blind test missed our pass mark on 15 acceptors, whose depths were 0.20 eV from measured ones on average (75% of the mean depth), and mostly too large. Formation energies were checked only for 8 interstitial 3d metals in Si, and were 0.43 eV (16%) from measured ones on average, and mostly too low.", "formation_energies": "They are VASP's, all lowered by 0.04 eV, which is our DFT code's difference from it on single points at a charge of +1, each with its own elements. That is because VASP's PAW files here are lighter."}, "values": {"host_band_gap_in_HSE06_eV": 0.81, "stable_charges": [1, -1], "further_charges_may_be_stable": true, "transition_levels": [{"charges": "+1/-1", "above_valence_band_eV": 0.47, "below_conduction_band_eV": 0.34}], "formation_energy_with_fermi_level_at_valence_band_top_eV": {"+1": -0.12, "0": 0.37, "-1": 0.82}, "formation_energy_with_fermi_level_in_mid_gap_eV": 0.29, "growth_for_these_energies": {"favours_the_defect": "most", "chemical_potentials_from_elements_at_0_K_eV": {"Sn": -0.58, "Bi": -0.53}, "in_equilibrium_with": ["solid SnSe₂ from the Materials Project", "solid SnSe from the Materials Project"]}, "capture_of_a_carrier": {"check_of_the_relaxation_energy": {"method": "r²SCAN+rVV10 in VASP, on its own structures, corrected for each cell's size", "in_the_first_supercell_at_one_k_point_eV": 0.22, "in_95_atoms_with_four_k_points_eV": 0.23}, "charge_before": -1, "captures": "hole", "zero_phonon_line_eV": 0.46, "relaxation_energy_eV": 0.22, "mean_phonon_energy_meV": null, "huang_rhys_factor": null, "classical_barrier_to_nonradiative_capture_eV": 0.06, "emission_peak_if_radiative_eV": null, "emission_width_at_300_K_eV": null}}, "bader_charges": {"method": "Bader's partition of r²SCAN+rVV10's density in our DFT code, on VASP's structures and spins, in units of e. They are usually much smaller than formal charges.", "by_the_cell's_charge": {"+1": {"guest": 1.33, "atom_that_it_replaces": 1.11, "nearest_neighbours": [{"element": "Se", "count": 6, "mean_charge": -0.75, "in_the_perfect_crystal": -0.78}]}, "−1": {"guest": 0.9, "atom_that_it_replaces": 1.11, "nearest_neighbours": [{"element": "Se", "count": 6, "mean_charge": -0.8, "in_the_perfect_crystal": -0.78}]}}}, "second_code": {"method": "Our DFT code repeated the stable states in r²SCAN+rVV10 as single points on VASP's structures and spins, with its own PAW files and its own energies of the elements. It then searched each for a lower electronic state, with the spin free and the atoms held. The structures, the band edges, any change in a larger supercell and any hydrogen-like estimate are taken from the first calculation, so those aren't checked.", "levels_above_valence_band": {"(+1/−1)": {"VASP_eV": 0.47, "dft_eV": 0.48, "difference_as_percent_of_the_gap": 1.2}}, "formation_energy_from_the_elements_in_mid_gap": {"VASP_eV": 0.28, "dft_eV": 0.24, "difference_as_percent": -13.7}, "search_by_charge": {"+1": "It found no state more than 0.05 eV lower.", "−1": "It found no state more than 0.05 eV lower."}}, "g0w0": {"method": "Our DFT code ran G₀W₀ from r²SCAN, without spin–orbit coupling, on the host's own cell, with a k-mesh of 7×7×3, and on the defect's closed shells, with the supercell's 50 sites and one k-point. A closed shell's quasiparticle gives the level with the atoms held, and our own code corrects that for the cell's size, taking its charge as a point. VASP's energy of the relaxation that follows is added where an electron leaves, and subtracted where one arrives. A level that takes several electrons at once is the mean of its steps. These levels weren't converged in the cell's size or checked against measurements, and a d or f level can depend strongly on the functional from which G₀W₀ starts.", "host's_gap_eV": 0.81, "levels": {"(+1/−1)": {"r²SCAN+rVV10's_level_as_percent_of_HSE06's_gap": 58, "G₀W₀'s_level_above_its_valence_band_eV": 0.42, "as_percent_of_its_gap": 52, "steps": [{"from_charge": 1, "to_charge": 0, "G₀W₀'s_level_with_the_atoms_held_eV": 0.88, "r²SCAN+rVV10's_relaxation_energy_eV": 0.32, "change_in_a_larger_supercell_eV": -0.08}, {"from_charge": -1, "to_charge": 0, "G₀W₀'s_level_with_the_atoms_held_eV": 0.14, "r²SCAN+rVV10's_relaxation_energy_eV": 0.22}]}}}}, "HSE06": {"method": {"name": "HSE06 supercell at one k-point, with the atoms relaxed from where r²SCAN+rVV10 left them after a search in PBEsol, and corrected for its size, with r²SCAN+rVV10's changes of energy in a larger supercell of 95 atoms at four k-points", "program": "Our DFT code, after the semilocal runs in VASP 6.6.1, with our own scripts for the search, the relaxations and the size correction", "known_error": "As it's run here, 22 levels of single acceptors were 0.12 eV from measured ones on average, or 29% of their mean depth. It gave no value for 2 more, which may be the harder ones. For impurities of all sorts it missed our pass mark in Ge, since it lacked over a fifth of the levels and it often mistook the change from one guest to another: 30 levels were 24% of the gap off on average, and mostly too high. The tests of the method as it's run here weren't blind: the calculation, and our rules for which values count, were refined after results on those cases had been seen, though nothing was fitted to them."}, "values": {"host_band_gap_eV": 0.84, "stable_charges": [1, -1], "further_charges_may_be_stable": true, "transition_levels": [{"charges": "+1/-1", "above_valence_band_eV": 0.53, "below_conduction_band_eV": 0.31}]}}, "DD-RSH-CAM": {"method": {"name": "DD-RSH-CAM supercell at one k-point, with the atoms relaxed from where r²SCAN+rVV10 left them after a search in PBEsol, and corrected for its size, with r²SCAN+rVV10's changes of energy in a larger supercell of 95 atoms at four k-points", "program": "Our DFT code, after the semilocal runs in VASP 6.6.1, with our own scripts for the search, the relaxations and the size correction", "known_error": "As it's run here, 20 levels of single acceptors were 0.53 eV from measured ones on average, or 122% of their mean depth, and mostly too deep. We count that as a miss. It gave no value for 4 more, which may be the harder ones. For impurities of all sorts it missed our pass mark in Ge, since it lacked over a fifth of the levels and it often mistook the change from one guest to another: 30 levels were 23% of the gap off on average, and mostly too high. The tests of the method as it's run here weren't blind: the calculation, and our rules for which values count, were refined after results on those cases had been seen, though nothing was fitted to them."}, "values": {"host_band_gap_eV": 0.75, "stable_charges": [1, -1], "further_charges_may_be_stable": true, "transition_levels": [{"charges": "+1/-1", "above_valence_band_eV": 0.45, "below_conduction_band_eV": 0.29}]}}}, "agreement": "The functionals r²SCAN+rVV10, HSE06 and DD-RSH-CAM agree that this defect can turn positive (a donor level) or negative (an acceptor level), and that it is stable at a charge of +1 and −1. A level counts here however deep it is, and needn't dope the crystal. Further charges may be stable in each. The one level that can be compared is (+1/−1): r²SCAN+rVV10, HSE06 and DD-RSH-CAM put it 58%, 63% and 60% of the way up their gaps, and differ by 5% of the gap. These results aren't independent: the hybrids start from r²SCAN+rVV10's structures and spins, or from each other's, and try no other charge, and r²SCAN+rVV10 takes HSE06's band edges.", "formation_energy_from_the_elements_in_mid_gap": {"about": "The guest comes from its element at 0 K, and any atom that it replaces returns to its own, so no compound limits their chemical potentials. The Fermi level is in the middle of HSE06's gap, and each method has its own lowest charge there. The elements have r²SCAN's structures and magnetic orders in each method, but for weak moments and moves worth under 0.05 eV, and any change that r²SCAN found in a larger supercell is added in each. Unless it's noted otherwise, the r²SCAN and rev-vdW-DF2 values are VASP's, shifted by our DFT code's difference from it on single points in r²SCAN. The HSE06 value comes from the same code and supercells as its levels, with no dispersion forces. The rev-vdW-DF2 value comes from single points in VASP on r²SCAN's structures and spins, at each charge within 0.5 eV of the lowest in r²SCAN. HSE06's and rev-vdW-DF2's formation energies haven't been checked against measurements.", "r²SCAN+rVV10": {"program": "VASP, shifted towards our DFT code", "charge": 1, "energy_eV": 0.24}, "HSE06": {"program": "our DFT code", "charge": 1, "energy_eV": 0.18, "by_charge_with_fermi_level_at_valence_band_top_eV": {"+1": -0.23, "−1": 0.82}}, "rev-vdW-DF2": {"program": "VASP, shifted towards our DFT code", "charge": 1, "energy_eV": 0.23}, "agreement": {"on_the_sign": "they agree", "spread_eV": 0.06, "spread_as_percent_of_the_mean_size": 28}}, "explaining_quantities": {"about": "These are for the first supercell, and the charges that came out stable, except those whose energy is only an estimate. Each functional relaxes from the last one's structure, and stops once it's predicted to gain under 8 meV more (16 in r²SCAN, after its first step), so distances may be a few hundredths of an Å off its own minimum, or still the last one's. One k-point can split bonds that should be equal, by as much as 6% for a soft centre in a narrow gap, and so a splitting of that size doesn't show a real distortion. A guest's move off its site may be false too. Orbitals are Kohn–Sham ones at the supercell's one k-point, which misses the band edges, and count from that functional's own valence-band top with no correction for the cell's charge, so they aren't transition levels. The nearest atoms needn't all be bonded.", "host_band_edges_on_r²SCAN+rVV10's_structure_with_the_mean_potentials_aligned": {"r²SCAN+rVV10": {"valence_band_top_eV": 0.0, "conduction_band_bottom_eV": 0.59}, "HSE06": {"valence_band_top_eV": -0.17, "conduction_band_bottom_eV": 0.64}}, "host_static_permittivity_in_r²SCAN_principal_values": [14.5, 81.7, 81.7], "r²SCAN+rVV10": {"moments_and_shares": "within VASP's atomic spheres", "nearest_atoms_of_the_replaced_atom_Å": {"Se": [2.84, 2.85, 2.86, 3.07, 3.07, 3.07]}, "by_charge": {"+1": {"nearest_atoms_Å": {"Se": [2.7, 2.7, 2.71, 2.81, 2.83, 2.85]}, "guest_off_its_site_Å": 0.15, "largest_move_of_a_host_atom_Å": 0.24, "the_cell's_moment_μB": 0, "highest_filled_orbital": {"eV": -0.32, "percent_on_the_guest": 0}, "lowest_empty_orbital": {"eV": 0.64, "percent_on_the_guest": 28}}, "-1": {"no_atom_moved_in_this_functional": true, "nearest_atoms_Å": {"Se": [2.86, 2.87, 2.87, 3.11, 3.12, 3.13]}, "guest_off_its_site_Å": 0.02, "largest_move_of_a_host_atom_Å": 0.04, "the_cell's_moment_μB": 0, "highest_filled_orbital": {"eV": 0.14, "percent_on_the_guest": 24}, "lowest_empty_orbital": {"eV": 1.13, "percent_on_the_guest": 1}}}}, "HSE06": {"moments_and_shares": "Hirshfeld's and Voronoi's, in our DFT code", "nearest_atoms_of_the_replaced_atom_Å": {"Se": [2.84, 2.84, 2.85, 3.06, 3.06, 3.07]}, "by_charge": {"+1": {"nearest_atoms_Å": {"Se": [2.68, 2.68, 2.69, 2.78, 2.8, 2.82]}, "guest_off_its_site_Å": 0.17, "largest_move_of_a_host_atom_Å": 0.26, "the_cell's_moment_μB": 0, "highest_filled_orbital": {"eV": -0.33, "percent_on_the_guest": 0}, "lowest_empty_orbital": {"eV": 1.11, "percent_on_the_guest": 19}}, "-1": {"nearest_atoms_Å": {"Se": [2.87, 2.87, 2.88, 3.13, 3.13, 3.15]}, "guest_off_its_site_Å": 0.03, "largest_move_of_a_host_atom_Å": 0.06, "the_cell's_moment_μB": 0, "highest_filled_orbital": {"eV": 0.12, "percent_on_the_guest": 17}, "lowest_empty_orbital": {"eV": 1.42, "percent_on_the_guest": 1}}}}, "DD-RSH-CAM": {"moments_and_shares": "Hirshfeld's and Voronoi's, in our DFT code", "nearest_atoms_of_the_replaced_atom_Å": {"Se": [2.84, 2.84, 2.85, 3.07, 3.07, 3.07]}, "by_charge": {"+1": {"nearest_atoms_Å": {"Se": [2.68, 2.69, 2.7, 2.79, 2.81, 2.83]}, "guest_off_its_site_Å": 0.17, "largest_move_of_a_host_atom_Å": 0.26, "the_cell's_moment_μB": 0, "highest_filled_orbital": {"eV": -0.35, "percent_on_the_guest": 0}, "lowest_empty_orbital": {"eV": 0.98, "percent_on_the_guest": 19}}, "-1": {"no_atom_moved_in_this_functional": true, "nearest_atoms_Å": {"Se": [2.86, 2.86, 2.87, 3.11, 3.12, 3.13]}, "guest_off_its_site_Å": 0.02, "largest_move_of_a_host_atom_Å": 0.04, "the_cell's_moment_μB": 0, "highest_filled_orbital": {"eV": 0.13, "percent_on_the_guest": 18}, "lowest_empty_orbital": {"eV": 1.32, "percent_on_the_guest": 1}}}}}, "structure": {"host": {"relaxed_in": "r²SCAN+rVV10", "relaxed_by": "our DFT code", "cell": {"a": 4.145, "c": 29.28}, "sites": [["Bi", "6c", 0, 0, 0.3994], ["Se", "3a", 0, 0, 0], ["Se", "6c", 0, 0, 0.2143]], "starting_structure": "a measured one from the Crystallography Open Database"}, "defect_in_r²SCAN+rVV10": {"supercell_vectors_Å": [[-10.362, 3.589, 0.0], [-4.145, -4.786, -9.76], [-6.217, -5.982, 9.76]], "the_16_nearest_atoms_from_the_guest_by_charge_Å": {"+1": [["Se", -1.9, -1.1, 1.57], ["Se", 1.89, -1.11, 1.57], ["Se", -0.01, 2.2, 1.58], ["Se", 1.94, 1.12, -1.7], ["Se", -1.95, 1.13, -1.71], ["Se", 0.0, -2.28, -1.71], ["Bi", 2.08, 3.58, 0.16], ["Bi", -2.08, 3.57, 0.15], ["Bi", 4.14, 0.0, 0.16], ["Bi", 2.06, -3.61, 0.15], ["Bi", -4.15, 0.01, 0.15], ["Bi", -2.07, -3.61, 0.16], ["Bi", 2.05, -1.22, -3.72], ["Bi", -2.09, -1.21, -3.74], ["Bi", 0.0, 2.4, -3.75], ["Se", 2.05, 1.17, 4.5]], "-1": [["Se", -2.1, -1.19, 1.55], ["Se", 2.1, -1.18, 1.55], ["Se", 0.0, 2.43, 1.53], ["Se", -0.02, -2.42, -1.97], ["Se", 2.09, 1.21, -1.97], ["Se", -2.11, 1.21, -1.97], ["Bi", 2.07, -3.55, 0.0], ["Bi", -2.07, -3.55, -0.01], ["Bi", 2.04, 3.57, -0.02], ["Bi", 4.12, -0.01, -0.01], ["Bi", -4.12, -0.01, 0.0], ["Bi", -2.06, 3.58, -0.02], ["Bi", -0.02, 2.39, -3.86], ["Bi", 2.06, -1.19, -3.86], ["Bi", -2.08, -1.19, -3.86], ["Se", 0.0, -2.39, 4.33]]}}}, "notes": {"on all the methods": ["Charges from +1 to −1 were calculated, in a supercell of 50 atoms whose images lie 11.0 Å apart. There, at one mean-value k-point, away from Γ, VASP relaxed 29 defect structures with PBEsol, and then, with r²SCAN+rVV10, the best at each charge that the defect held. A relaxation stops, often at its first step in the second functional, once it is predicted to gain under 4 meV more in the first or 8 meV in the second (16 after its first step), and that gain is counted. One that runs out of steps may have up to 50 meV left. The size correction (after Kumagai and Oba) uses a static permittivity of 15 to 82 by axis. Of the structures in PBEsol, 12 began from random distortions, at charges of +1, 0 and −1. Where PBEsol left other forms near the best there, the lowest few were relaxed in r²SCAN+rVV10 too. Last, two in PBEsol began from the best structure of a nearby charge. That stage found no clearly lower state that is counted.", "Only the nearest neighbours are listed, so longer bonds may be left out.", "Every value leaves out spin–orbit coupling, which in r²SCAN+rVV10 narrows the host's gap by 0.55 eV (91%).", "The host was relaxed with its symmetry kept. On a coarser k-mesh that both codes took, VASP's gap with the supercell's PAW files differs from our DFT code's in HSE06 by +0.001 eV (+0.1%), and in DD-RSH-CAM by +0.022 eV (+3.0%).", "DD-RSH-CAM's share of exact exchange comes from the electronic permittivity in r²SCAN, and wasn't made self-consistent. Fitted to the screening in the random-phase approximation on r²SCAN's bands, its inverse range is 1.19 Å⁻¹.", "Spin–orbit coupling closes the host's gap in r²SCAN, or nearly does, and may invert its bands, so that gap's change may understate how far the edges move.", "The search can still miss a lower structure. In 91 settled defects of a random sample, twelve further random starting structures at each charge that they held lowered the least energy at some Fermi level by over 0.1 eV in 11, in r²SCAN's first supercell. The median of those falls was 0.4 eV (17% of the gap), and the largest 1.9 eV. Counting unstable charges too, 27 of 424 states fell by over 0.1 eV. This record's values include no such further random structures.", "To scale any error here, 0.1 eV is 12% of this crystal's gap in HSE06. The tests and other runs of ours that the methods' notes cite mostly used earlier builds of the programs."], "on r²SCAN+rVV10": ["Aligned by the mean electrostatic potential, HSE06's valence-band top lies 0.17 eV below r²SCAN+rVV10's, and its conduction-band bottom 0.05 eV above r²SCAN+rVV10's, whose gap is 0.59 eV with the supercell's settings. Unless it is said below, a deep level stays put while those edges move, so its depth changes by that edge's shift.", "With r²SCAN+rVV10, VASP also relaxed the states that are stable or nearly so in a larger supercell, of 95 atoms whose images lie 14.3 Å apart, and corrected them likewise. That changed their energies by +0.11 eV at +1, +0.03 eV at 0 and +0.03 eV at −1. In that cell they and the perfect crystal were last relaxed with four k-points in place of one, which by itself changed their energies by up to 0.10 eV. The results include those changes, while the structures and the relaxation that follows a capture are the first cell's. Any other charge takes the change of the nearest one that was repeated. Counting from the valence-band top, the first cell alone gave (+1/−1) at 0.51 eV. A still larger cell might move the formation energy by up to as much again, either way.", "The level (+1/−1) takes more than one electron at once, but there the charge 0 lies 0.01 eV higher, so near that a negative U isn't shown.", "At a charge of −1, it has 6 Se at 2.86 to 3.13 Å, where Bi had 6 Se at 2.85 to 3.08 Å. At a charge of +1, it has 6 Se at 2.70 to 2.85 Å, where Bi had 6 Se at 2.85 to 3.08 Å.", "At a charge of −1 the defect can capture a hole from the valence-band top, which frees 0.46 eV. The atoms then move, by 2.9 amu^½ Å in mass-weighted distance, and give 0.22 eV to phonons, so the emission peaks at 0.23 eV. Of that relaxation, 0.06 eV is the correction for the cell's size, mostly for the ions' polarisation beyond it. The motion and its forces are only those within the cell. The two states' parabolas cross 0.06 eV up, which is the classical barrier to capture without light. Any error in HSE06's gap passes into these energies. This capture is at the level (0/−1), 0.46 eV above the valence-band top and 0.35 eV below the conduction-band bottom. That isn't among the levels above, since the state at a charge of 0 misses being stable by 0.01 eV where it comes nearest. In that state, with one unpaired electron, it has 6 Se at 2.76 to 3.03 Å, where Bi had 6 Se at 2.85 to 3.08 Å. With the atoms held, the captured hole's level lies near its band as the supercell's own run has that, which needn't be at the edge from which these energies count. So it may be mixed with that band's states, which would weaken the forces, and the phonons' energy, the Huang–Rhys factor and any emission's width aren't settled. By these energies so much of what the capture frees goes to phonons that it would hardly give light, so its peak is only for information. In our tests of an earlier version of this method in GaN, emission peaks were 0.15 to 0.9 eV too low, or 4 to 26% of its gap.", "With the Fermi level less than 0.12 eV above the valence-band top its energy is below zero, so it would form until it had pushed the Fermi level back.", "The chemical potentials rest on energies at 0 K in r²SCAN+rVV10, by our DFT code, of the elements, the host and any competing phases, each relaxed within its symmetry and searched for lower magnetic states in small cells. Those phases were picked from lists of known and predicted crystals by earlier calculations and learned potentials' estimates, so one may have been missed. Unmeasured cells that seem to be only the host with a little of the guest weren't counted."], "on HSE06": ["Our DFT code then relaxed the perfect cell and three of the defect's structures in HSE06, on the same lattice but without dispersion forces. The perfect cell's atoms moved by up to 0.03 Å, which gained 0.04 eV, and the defect's structures were given the same moves beforehand. The valence-band top and the gap of 0.84 eV are HSE06's by our DFT code for the crystal's own cell, whose atoms were relaxed likewise, but on a k-mesh and with its symmetry kept. That widened the gap by 0.03 eV.", "At each structure's end our DFT code searched for a lower electronic state, with the net spin free. The atoms were held in that search, so it can miss a state that is lower only once they have moved. For the states that count it found none more than 0.03 eV lower.", "With r²SCAN+rVV10, VASP also relaxed the states that are stable or nearly so in a larger supercell, of 95 atoms whose images lie 14.3 Å apart, and corrected them likewise. That changed their energies by +0.11 eV at +1, +0.03 eV at 0 and +0.03 eV at −1. In that cell they and the perfect crystal were last relaxed with four k-points in place of one, which by itself changed their energies by up to 0.10 eV. HSE06 wasn't run in that cell, and its energies at those charges are given the same changes. Any other charge takes the change of the nearest one that was repeated.", "As the Fermi level rises through the gap, the defect's charge goes from +1 to −1. (+1/−1) lies 0.53 eV above the valence-band top and 0.31 eV below the conduction-band bottom. It takes more than one electron at once, but there the charge 0 lies 0.06 eV higher, so near that a negative U isn't shown.", "Counting from the valence-band top, the study from r²SCAN+rVV10's energies, in HSE06's gap of 0.81 eV on r²SCAN's structure, has (+1/−1) at 0.47 eV.", "At a charge of −1, it has 6 Se at 2.87 to 3.15 Å, where Bi had 6 Se at 2.84 to 3.07 Å. At a charge of +1, it has 6 Se at 2.68 to 2.82 Å, where Bi had 6 Se at 2.84 to 3.07 Å.", "The defect's own relaxation in HSE06 gained 0.01 eV at +1, 0.00 eV at 0 and 0.01 eV at −1.", "The following capture's numbers are only for information, and aren't settled, since one of its two states isn't counted as stable. At a charge of −1 the defect can capture a hole from the valence-band top, which frees 0.46 eV. The atoms then move, by 3.3 amu^½ Å in mass-weighted distance, and give 0.28 eV to phonons, so the emission peaks at 0.18 eV. Of that relaxation, 0.07 eV is the correction for the cell's size, mostly for the ions' polarisation beyond it. The motion and its forces are only those within the cell. By the forces that set off that motion, the phonons' mean energy is 15 meV, and so the Huang–Rhys factor is 19. That makes the band 0.15 eV wide at half its height in the cold, and 0.29 eV at 300 K. The two states' parabolas cross 0.03 eV up, which is the classical barrier to capture without light. Any error in HSE06's gap passes into these energies. This capture is at the level (0/−1), 0.46 eV above the valence-band top and 0.37 eV below the conduction-band bottom. That isn't among the levels above, since the state at a charge of 0 misses being stable by 0.06 eV where it comes nearest. In that state, with one unpaired electron and 54% of the atoms' spin on one Sn and three Se, it has 6 Se at 2.75 to 3.02 Å, where Bi had 6 Se at 2.84 to 3.07 Å."], "on DD-RSH-CAM": ["Our DFT code then relaxed the perfect cell and three of the defect's structures in DD-RSH-CAM, on the same lattice but without dispersion forces. The perfect cell's atoms moved by up to 0.01 Å, which gained 0.01 eV, and the defect's structures were given the same moves beforehand. The valence-band top and the gap of 0.75 eV are DD-RSH-CAM's by our DFT code for the crystal's own cell, whose atoms were relaxed likewise, but on a k-mesh and with its symmetry kept. That widened the gap by 0.02 eV. DD-RSH-CAM's share of exact exchange falls from 100% at short range to 6% at long range, which is the inverse of the crystal's electronic permittivity, and is half way between at 0.4 Å.", "At each structure's end our DFT code searched for a lower electronic state, with the net spin free. The atoms were held in that search, so it can miss a state that is lower only once they have moved. For the states that count it found none more than 0.03 eV lower.", "With r²SCAN+rVV10, VASP also relaxed the states that are stable or nearly so in a larger supercell, of 95 atoms whose images lie 14.3 Å apart, and corrected them likewise. That changed their energies by +0.11 eV at +1, +0.03 eV at 0 and +0.03 eV at −1. In that cell they and the perfect crystal were last relaxed with four k-points in place of one, which by itself changed their energies by up to 0.10 eV. DD-RSH-CAM wasn't run in that cell, and its energies at those charges are given the same changes. Any other charge takes the change of the nearest one that was repeated.", "As the Fermi level rises through the gap, the defect's charge goes from +1 to −1. (+1/−1) lies 0.45 eV above the valence-band top and 0.29 eV below the conduction-band bottom. It takes more than one electron at once, but there the charge 0 lies 0.05 eV higher, so near that a negative U isn't shown.", "Counting from the valence-band top, the study from r²SCAN+rVV10's energies, in HSE06's gap of 0.8 eV, has (+1/−1) at 0.47 eV. That puts (+1/−1) 0.34 eV below HSE06's conduction-band bottom.", "At a charge of −1, it has 6 Se at 2.86 to 3.13 Å, where Bi had 6 Se at 2.85 to 3.08 Å. At a charge of +1, it has 6 Se at 2.68 to 2.83 Å, where Bi had 6 Se at 2.85 to 3.08 Å.", "The defect's own relaxation in DD-RSH-CAM gained 0.01 eV at +1, 0.00 eV at 0 and 0.00 eV at −1.", "The following capture's numbers are only for information, and aren't settled, since one of its two states isn't counted as stable. At a charge of −1 the defect can capture a hole from the valence-band top, which frees 0.41 eV. The atoms then move, by 2.9 amu^½ Å in mass-weighted distance, and give 0.23 eV to phonons, so the emission peaks at 0.18 eV. Of that relaxation, 0.07 eV is the correction for the cell's size, mostly for the ions' polarisation beyond it. The motion and its forces are only those within the cell. By the forces that set off that motion, the phonons' mean energy is 15 meV, and so the Huang–Rhys factor is 15. That makes the band 0.13 eV wide at half its height in the cold, and 0.26 eV at 300 K. The two states' parabolas cross 0.04 eV up, which is the classical barrier to capture without light. Any error in DD-RSH-CAM's gap passes into these energies. This capture is at the level (0/−1), 0.41 eV above the valence-band top and 0.34 eV below the conduction-band bottom. That isn't among the levels above, since the state at a charge of 0 misses being stable by 0.05 eV where it comes nearest. In that state, with one unpaired electron and 53% of the atoms' spin on one Sn and three Se, it has 6 Se at 2.75 to 3.03 Å, where Bi had 6 Se at 2.85 to 3.08 Å."]}, "run_times": ["HSE06 single point, with a search for lower states, in our DFT code, 2 runs (50 atoms): 181 to 622 s each on 8 vCPUs (AMD EPYC, Intel Xeon).", "HSE06 relaxation, with a search for lower states, in our DFT code, 4 runs (50 atoms): 203 to 816 s each on 8 vCPUs (AMD EPYC, Intel Xeon).", "HSE06 band edges of the host in our DFT code (5 atoms): 5 s on 16 vCPUs (AMD EPYC).", "HSE06 relaxation of the host's own cell in our DFT code (5 atoms): 45 s on 8 vCPUs (Intel Xeon).", "HSE06 band edges of the host in our DFT code (5 atoms): 14 s on 8 vCPUs (AMD EPYC).", "DD-RSH-CAM single point, with a search for lower states, in our DFT code, 2 runs (50 atoms): 342 to 940 s each on 8 vCPUs (AMD EPYC, Intel Xeon).", "DD-RSH-CAM relaxation, with a search for lower states, in our DFT code, 4 runs (50 atoms): 187 to 1,082 s each on 8 vCPUs (AMD EPYC, Intel Xeon).", "DD-RSH-CAM band edges of the host in our DFT code, 2 runs (5 atoms): 8 to 17 s each on 16 vCPUs (AMD EPYC, Intel Xeon).", "DD-RSH-CAM relaxation of the host's own cell in our DFT code (5 atoms): 32 s on 8 vCPUs (AMD EPYC).", "HSE06 single point of a reference in our DFT code, 2 runs (2 atoms): 12 to 16 s each on 8 vCPUs (AMD EPYC).", "r²SCAN+rVV10 single point, with a search for lower states, in our DFT code, 3 runs (50 atoms): 57 to 154 s each on 8 vCPUs (AMD EPYC, Intel Xeon).", "r²SCAN+rVV10 single point of a reference in our DFT code, 2 runs (2 atoms): 5 to 14 s each on 8 vCPUs (Intel Xeon).", "G₀W₀ of the host in our DFT code (5 atoms): 35 s on 16 vCPUs (AMD EPYC).", "G₀W₀ of a doped supercell in our DFT code, 2 runs (50 atoms): 93 to 119 s each on 16 vCPUs (AMD EPYC)."]}